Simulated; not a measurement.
{"formula": "Ti4Nb2Bi", "space_group": "C2", "property": "orbital make-up of the electronic states", "method": {"name": "r²SCAN, with Löwdin's projections of the states", "program": "our DFT code", "known_error": "In our tests on 61 crystals, our DFT code and VASP agreed within 0.05 eV on a centre and 1 point on a share nine times in ten, but another choice of orbitals often changes a share by 10 to 60% of itself, and typically moves a centre by 0.1 eV, or by 0.3 for an early metal's d and 0.7 for a metal's p."}, "notes": ["Our DFT code projects the states on free atoms' orbitals, made orthogonal by Löwdin's method, and our own script averages over energy, so counts and shares are approximate.", "A shell's centre is the mean energy of the middle 80% of its filled states, over all its element's atoms, and its marks are the means around their 10% and 90% points. Its count includes its share of the bonds, so a formally empty shell has one too.", "Energies are from the Fermi level, and states are counted down to −17 eV. A shell may have gaps between its marks, so its centre is a mean and needn't be a level. Weight in a distant band can pull a mark far out, and the centre too.", "Densities of states are of both spins, and are converged to about 5%, except beside narrow peaks and in dips. Those at the Fermi level are averaged over about 0.1 eV, so beside a steep edge they take in its tail.", "The rest of the states lies in shells that aren't named, such as most elements' outer s, or in no orbital, as between the atoms. Most metals' empty p shells aren't projected on, so their neighbours' counts and shares take in part of that weight.", "These states are calculated without spin–orbit coupling, which would split Bi 6p."], "values": {"filled_shells": {"Ti 3d": {"electrons_per_atom": 2.9, "centre_eV": -1.23, "lower_mark_eV": -3.1, "upper_mark_eV": -0.2}, "Nb 4d": {"electrons_per_atom": 4.4, "centre_eV": -1.7, "lower_mark_eV": -3.4, "upper_mark_eV": -0.5}, "Bi 6s": {"electrons_per_atom": 1.6, "centre_eV": -12.02, "lower_mark_eV": -12.3, "upper_mark_eV": -9.1}, "Bi 6p": {"electrons_per_atom": 3.7, "centre_eV": -3.88, "lower_mark_eV": -5.2, "upper_mark_eV": -1.6}}, "states_at_the_fermi_level_per_eV_per_atom": 0.96, "mean_states_per_eV_per_atom_in_ranges_from_the_fermi_level": {"−1.5 to 0 eV": 1.27, "−0.3 to 0 eV": 1.05, "0 to 0.3 eV": 1.04, "0 to 1.5 eV": 1.02}, "shares_at_the_fermi_level_percent": {"Ti 3d": 66, "Nb 4d": 21, "Bi 6p": 2, "the rest": 11}, "states_at_the_fermi_level_per_eV_per_atom_of_its_element": {"Ti 3d": 1.11, "Nb 4d": 0.7, "Bi 6s": 0.019, "Bi 6p": 0.11}}, "structure": {"cell": {"a": 13.087, "b": 7.693, "c": 5.24, "beta": 98.57}, "sites": [["Ti", "4c", 0.0624, 0, 0.2683], ["Ti", "4c", 0.093, 0.7623, 0.8091], ["Ti", "4c", 0.2065, 0.2726, 0.3071], ["Ti", "4c", 0.2184, 0.4381, 0.816], ["Nb", "2a", 0, 0.3371, 0], ["Nb", "2b", 0, 0.3258, 0.5], ["Nb", "4c", 0.1554, 0.0992, 0.7955], ["Bi", "4c", 0.1251, 0.6262, 0.3165]], "relaxed_in": "r²SCAN", "starting_structure": "a calculated one from the Alexandria database"}, "ground_state": {"method": "r²SCAN", "program": "our DFT code", "energy_above_hull_meV_per_atom": 60, "magnetic_order": "none"}, "notes_on_the_results": {"notes": ["Within 1.5 eV of the Fermi level the density of states, per eV and atom and averaged over about 0.1 eV, is highest (1.51) at −0.70 eV. Within 1.5 eV of the Fermi level it is lowest (0.79) at +0.45 eV."]}, "run_times": {"this_property": ["Our DFT code, r²SCAN single point with density of states (14 atoms, 252 k-points, 1,300-point k-mesh for the density of states): 95 s on 16 vCPUs (AMD EPYC)."]}}